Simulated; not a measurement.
{"material": "Mo(110) on CaTiO₃(100) (orthorhombic perovskite structure)", "family": "metal films on oxides and halides", "design": {"metal": "Mo(110)", "substrate": "CaTiO3(100)"}, "interface": "Mo(110) on CaTiO₃(100) (orthorhombic perovskite structure)", "metal_structure": "bcc", "model": "A clean film on a clean face, at 0 K. It is strained to a common cell with at least six of its atoms to a layer, and never to a smaller one or a multiple of that, even where the two lattices match, so it usually meets the face at many different sites. The work of adhesion is the work to part them, or twice the metal's surface energy if that is less. The contact angle follows from it by the Young–Dupré equation.", "method": "r²SCAN+rVV10 with PAW at 450 eV, in the DFT code. The learned potential PET-MAD searched for the face's reconstruction and the film's placing, and DFT relaxed the lowest that it found, with the ceramic's lower half held and the film's outer layers rigid. There is no dipole correction. Each material's crystal and surface energy, and an insulator's band edges, were calculated once beforehand, and aren't among this design's timed runs.", "check_against_measurements": {"summary": "The work of adhesion was compared with published wetting, mostly read at second hand (Harding 1970, Ogino 1973, Li 1992, Gladkikh 2015, and others). Nearly all is of liquid drops, whose works were divided by 0.78, the median ratio of the liquids' measured tensions to the calculated surface energies. On 46 pairs, changes were 0.73 J/m² off, against 0.84 for predicting none, but changes of substrate alone were no better than predicting none, and Fe, Co and Ni on silica came out about 1 J/m² too low. So the least change is supported only for a change of metal. A single contact angle, fitted to all pairs, does better, at 0.60. Pairs that reacted in the laboratory were left out, though some are allowed here, such as Ti on MgO. The angle was not scored, and the height and the barrier are unchecked. Three pairs that were found later, on Y₂O₃ and BaTiO₃, were missed by 0.4 to 0.6 J/m², and leave those figures nearly as they are. Only 16 of the listed crystals were compared, so the rest are unchecked, as are films of Sb, Bi and compounds.", "properties": {"work of adhesion": {"bar": "missed, with an error in a change of 0.73 J/m² where at most 0.45 was allowed, and 73% of signs right where 80% were needed", "least_change_taken_as_resolved": "0.8 J/m²"}}, "failed": {"a work of adhesion's change between two substrates": "an error in a change of 0.68 J/m², against a bar of 0.45 and 0.60 for predicting no change"}}, "warnings": ["A barrier below about 1 eV may be no barrier at all, since r²SCAN's Fermi level stops near its own conduction edge, which lies up to 0.8 eV below HSE06's.", "There is no Hubbard U, and no spin unless the metal is a magnet, so electrons that pass to the oxide's cations are poorly described."], "caution": "Some of these results are doubtful; see the notes after them.", "work_of_adhesion_J_per_m2": 2.03, "work_to_part_J_per_m2": 2.03, "work_to_part_before_sides_relax_J_per_m2": 3.73, "work_to_part_by_PET_MAD_J_per_m2": 1.56, "given_back_as_sides_relax_J_per_m2": {"film": 0.16, "ceramic": 1.55}, "contact_angle_degrees": 113, "metal_surface_energy_J_per_m2": 3.37, "ceramic_surface_energy_mean_of_both_faces_J_per_m2": 1.37, "first_layer_above_highest_ceramic_atom_angstrom": 1.45, "first_layer_to_nearest_ceramic_atom": {"Mo–O": {"least_angstrom": 2.08, "mean_angstrom": 2.31, "film_atoms": 6, "film_atoms_near_the_least": 5, "near_means_within_angstrom": 0.35}, "Mo–Ca": {"least_angstrom": 3.06, "mean_angstrom": 3.42, "film_atoms": 6, "film_atoms_near_the_least": 3, "near_means_within_angstrom": 0.35}, "Mo–Ti": {"least_angstrom": 2.84, "mean_angstrom": 3.28, "film_atoms": 6, "film_atoms_near_the_least": 3, "near_means_within_angstrom": 0.35}}, "in_the_top_angstrom_of_a_cell_of_the_bare_face": "4 O, 1 Ca and 2 Ti", "area_angstrom2": 40.7, "film_principal_strains": [-0.012, -0.0173], "angle_as_laid_between_film_shortest_in_plane_bond_and_face_shortest_repeat_degrees": 0.0, "k_mesh": [5, 4, 1], "electron_barrier_with_HSE06_edges_eV": 0.1, "ceramic_HSE06_gap_on_its_mesh_eV": 3.94, "barrier_range_over_the_middle_atoms_eV": 0.81, "barrier_definition": "The bulk's HSE06 conduction edge, lined up on the electrostatic potential at the slab's middle atoms, less the slab's r²SCAN+rVV10 Fermi level. The range is the span of those atoms' line-ups. That span is between single sites of a thin, relaxed slab, and isn't the mean's error. In 173 test designs the innermost atoms alone moved the mean by at most about 0.25 eV.", "bulk_HSE06_and_r2SCAN_edges_seconds_on_16_CPUs": 83, "crystals": ["CaTiO₃ is indexed in Pnma, with a = 5.435 Å, b = 7.608 Å, c = 5.350 Å, as DFT relaxed it. It started from the Crystallography Open Database's entry 1567488, which PET-MAD relaxed first."], "structure_relaxed_by_PET_MAD": {"cell_angstrom": [[0.0, 5.35, 0.0], [-7.608, 0.0, 0.0], [0.0, 0.0, 29.571]], "elements": ["O", "O", "Ca", "O", "Ti", "Ti", "O", "Ca", "O", "O", "O", "O", "Ca", "O", "Ti", "Ti", "O", "Ca", "O", "O", "O", "O", "Ca", "O", "Ti", "Ti", "O", "Ca", "O", "O", "O", "O", "Ca", "O", "Ti", "Ti", "O", "Ca", "O", "O", "Mo", "Mo", "Mo", "Mo", "Mo", "Mo", "Mo", "Mo", "Mo", "Mo", "Mo", "Mo", "Mo", "Mo", "Mo", "Mo", "Mo", "Mo", "Mo", "Mo", "Mo", "Mo", "Mo", "Mo"], "positions_angstrom": [[-3.908, 1.726, 5.5], [-7.503, 1.726, 5.5], [-1.901, 2.681, 6.242], [-5.705, 4.988, 6.15], [-7.523, 0.257, 6.456], [-3.887, 0.257, 6.456], [-1.902, 0.121, 6.401], [-5.705, 2.774, 6.592], [-3.572, 3.74, 7.515], [-0.231, 3.74, 7.515], [-4.096, 1.06, 8.074], [-7.314, 1.06, 8.074], [-1.902, 5.338, 8.905], [-5.706, 3.09, 9.055], [-0.005, 2.808, 9.106], [-3.799, 2.808, 9.106], [-1.902, 2.283, 9.19], [-5.706, 0.095, 9.478], [-3.496, 4.233, 10.292], [-0.308, 4.233, 10.292], [-4.098, 1.549, 10.763], [-7.305, 1.564, 10.796], [-1.938, 2.749, 11.59], [-5.727, 4.987, 11.905], [-7.64, 0.061, 11.863], [-3.783, 0.038, 11.912], [-1.897, 0.435, 11.938], [-5.636, 2.671, 12.053], [-3.479, 3.822, 13.035], [-0.404, 3.809, 13.098], [-3.987, 1.127, 13.527], [-7.448, 1.077, 13.577], [-1.922, -0.031, 14.281], [-5.739, 2.997, 14.379], [-0.036, 2.649, 14.588], [-3.84, 2.67, 14.758], [-1.918, 2.242, 15.047], [-5.664, -0.096, 14.531], [-3.558, 4.388, 15.67], [-0.256, 4.348, 15.892], [-7.05, 5.724, 17.368], [-7.074, 8.353, 17.351], [-9.64, 7.269, 17.166], [-12.183, 6.596, 17.446], [-9.628, 4.804, 17.279], [-12.132, 9.156, 17.418], [-5.796, 4.74, 19.586], [-5.773, 7.416, 19.623], [-8.309, 6.53, 19.538], [-10.843, 5.638, 19.582], [-8.331, 9.178, 19.531], [-10.834, 8.316, 19.554], [-7.05, 5.633, 21.848], [-7.05, 8.308, 21.848], [-9.585, 7.417, 21.848], [-12.121, 6.525, 21.848], [-9.585, 4.742, 21.848], [-12.121, 9.2, 21.848], [-5.782, 4.742, 24.071], [-5.782, 7.417, 24.071], [-8.318, 6.525, 24.071], [-10.853, 5.633, 24.071], [-8.318, 9.2, 24.071], [-10.853, 8.308, 24.071]]}, "structure_relaxed_by_DFT": {"cell_angstrom": [[0.0, 5.35, 0.0], [-7.608, 0.0, 0.0], [0.0, 0.0, 29.571]], "elements": ["O", "O", "Ca", "O", "Ti", "Ti", "O", "Ca", "O", "O", "O", "O", "Ca", "O", "Ti", "Ti", "O", "Ca", "O", "O", "O", "O", "Ca", "O", "Ti", "Ti", "O", "Ca", "O", "O", "O", "O", "Ca", "O", "Ti", "Ti", "O", "Ca", "O", "O", "Mo", "Mo", "Mo", "Mo", "Mo", "Mo", "Mo", "Mo", "Mo", "Mo", "Mo", "Mo", "Mo", "Mo", "Mo", "Mo", "Mo", "Mo", "Mo", "Mo", "Mo", "Mo", "Mo", "Mo"], "positions_angstrom": [[-3.908, 1.726, 5.5], [-7.503, 1.726, 5.5], [-1.901, 2.681, 6.242], [-5.705, 4.988, 6.15], [-7.523, 0.257, 6.456], [-3.887, 0.257, 6.456], [-1.902, 0.121, 6.401], [-5.705, 2.774, 6.592], [-3.572, 3.74, 7.515], [-0.231, 3.74, 7.515], [-4.096, 1.06, 8.074], [-7.314, 1.06, 8.074], [-1.902, 5.338, 8.905], [-5.706, 3.09, 9.055], [-0.005, 2.808, 9.106], [-3.799, 2.808, 9.106], [-1.902, 2.283, 9.19], [-5.706, 0.095, 9.478], [-3.496, 4.233, 10.292], [-0.308, 4.233, 10.292], [-4.108, 1.563, 10.753], [-7.294, 1.575, 10.777], [-1.924, 2.755, 11.581], [-5.713, 4.984, 11.901], [-7.633, 0.066, 11.852], [-3.776, 0.056, 11.881], [-1.898, 0.441, 11.908], [-5.662, 2.671, 12.058], [-3.458, 3.813, 13.038], [-0.386, 3.82, 13.078], [-3.978, 1.133, 13.521], [-7.434, 1.1, 13.558], [-1.9, -0.021, 14.255], [-5.729, 3.007, 14.406], [-0.04, 2.671, 14.568], [-3.816, 2.701, 14.655], [-1.907, 2.261, 15.003], [-5.665, -0.08, 14.478], [-3.492, 4.371, 15.658], [-0.254, 4.372, 15.86], [-7.037, 5.708, 17.339], [-7.091, 8.34, 17.339], [-9.653, 7.278, 17.132], [-12.191, 6.606, 17.412], [-9.621, 4.83, 17.273], [-12.132, 9.173, 17.377], [-5.813, 4.749, 19.573], [-5.789, 7.429, 19.592], [-8.329, 6.534, 19.532], [-10.876, 5.658, 19.557], [-8.336, 9.209, 19.519], [-10.85, 8.342, 19.531], [-7.058, 5.65, 21.807], [-7.058, 8.325, 21.807], [-9.594, 7.433, 21.807], [-12.13, 6.542, 21.807], [-9.594, 4.758, 21.807], [-12.13, 9.217, 21.807], [-5.79, 4.758, 24.03], [-5.79, 7.433, 24.03], [-8.326, 6.542, 24.03], [-10.862, 5.65, 24.03], [-8.326, 9.217, 24.03], [-10.862, 8.325, 24.03]]}, "notes_on_the_results": {"warnings": ["The ceramic's top, from which the height is taken, is at its highest O, and 0.31 Å above the bare face's. Of the atoms in its outer 1 Å, 3 of 4 O have risen by 0.11 to 0.31 Å, 1 of 4 O has sunk by 0.20 Å and 1 of 1 Ca has sunk by 0.33 Å. The rest have kept their heights within 0.1 Å."]}, "run_times": ["search of a film's placings with PET-MAD (64 atoms): 62 s on 16 vCPUs (AMD EPYC).", "r²SCAN+rVV10 relaxation of a slab, 5 runs (24 to 64 atoms): 35 to 391 s each on 16 vCPUs (AMD EPYC, Intel Xeon).", "r²SCAN+rVV10 levels of a slab (64 atoms): 35 s on 16 vCPUs (AMD EPYC)."]}